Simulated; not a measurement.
{"formula": "Na3Sc3PuS8", "space_group": "R-3m", "property": "magnetic ground state among collinear orders", "method": {"name": "r²SCAN", "program": "dft", "known_error": "On compounds of Ce, Yb and the actinides in our tests, it told rightly whether a magnet has a net moment or is an antiferromagnet in 29 of 41, and gave moments to 30 of 43 that have no magnetic order."}, "notes": ["The moments are spins alone, and a site's is that within a sphere whose radius is about 0.4 of its atom's shortest bond.", "A label such as S2 counts that element's sites, in the structure's order.", "The values with spin–orbit coupling rest on a further run, with no atom moved and the spins started along c. All the others leave it out. A small change in an actinide's spin doesn't show that the coupling matters little.", "A partly filled 5f shell has several states in r²SCAN, and a calculation can end in one that is up to 0.1 eV per atom above the lowest, with another gap and another ranking of the magnetic orders.", "The moments on plutonium are the spins alone, without the orbital moment, which opposes the spin and is usually as large or larger. The real moments on plutonium, and their order, may be quite different, or they may vanish.", "r²SCAN puts the filled 5f levels of plutonium too high and the empty ones too low, so the real gap may be much wider than r²SCAN's.", "With spin–orbit coupling a gap in r²SCAN is usually too narrow, so it needn't be nearer the real one than the gap without."], "caution": "Some of these results are doubtful; see the notes after them.", "structure": {"cell": {"a": 7.6, "c": 19.816}, "sites": [["Na", "9d", 0.5, 0, 0.5], ["Sc", "9e", 0.5, 0, 0], ["Pu", "3a", 0, 0, 0], ["S", "6c", 0, 0, 0.2611], ["S", "18h", 0.1619, 0.8381, 0.5942]], "relaxed_in": "r²SCAN", "starting_structure": "a calculated one from the Alexandria database"}, "values": {"magnetic_order": "ferromagnetic", "kind_of_order_is_decided_in_this_method": false, "net_moment_μB_per_formula_unit": 4.0, "magnetisation_T": 0.14, "site_moments_μB": {"Pu": 3.97, "S2": -0.04}, "with_spin_orbit": {"sizes_of_spin_moments_μB": {"Pu": 3.76}, "net_spin_moment_μB_per_formula_unit": 3.86}, "without_it_on_the_same_k_points": {"sizes_of_spin_moments_μB": {"Pu": 3.97}, "net_spin_moment_μB_per_formula_unit": 4.0}, "list_of_orders_from_another_structure_or_filling": [{"order": "spins opposed in 2/3 of the Pu–Pu pairs at 7.63 Å and 1/3 at 7.91 Å", "energy_meV_per_magnetic_atom": -113}, {"order": "spins opposed in 2/3 of the Pu–Pu pairs at 7.63 Å and 2/3 at 7.91 Å", "energy_meV_per_magnetic_atom": -112}, {"order": "spins opposed in none of the Pu–Pu pairs at 7.63 Å and all at 7.91 Å", "energy_meV_per_magnetic_atom": -1.1}, {"order": "parallel spins", "energy_meV_per_magnetic_atom": 0}]}, "ground_state": {"method": "r²SCAN", "program": "dft", "energy_above_hull_meV_per_atom": 30}, "notes_on_the_results": {"notes": ["By their coarse meshes of k-points, the list's energies can be several meV off.", "The magnetic order is undecided, since the lowest states are too close to rank with confidence. One of them has opposed spins and no net moment, and the values are for another.", "This is the lowest state found from four collinear starts. The list's distances and energies, per Pu, are from rougher runs with fewer k-points, on the structure to which parallel spins first relaxed. With the two compared states relaxed and with the full k-points, the best other state lies 0.6 meV per Pu higher. The gap depends on the order: in r²SCAN and on the same k-points, another state, with opposed spins and no net moment, has a gap that is 0.19 eV wider.", "Parallel spins gain 124 meV per Pu by a distortion that changes the crystal's symmetry, to which an opposed order led, and the comparison allows for that. Much of that gain may come from another filling of the f orbitals, and not from the atoms' moves.", "The list is from before parallel spins gained 124 meV per Pu, so its differences hold much of that gain, and aren't couplings of the spins."]}}